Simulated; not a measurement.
{"formula": "ScTiRuRh", "space_group": "P4mm", "property": "relaxed structure and formation energy", "method": {"name": "r²SCAN", "program": "dft", "known_error": "On alloys and other crystals with few anions or none in our tests, it missed measured formation enthalpies by 0.05 eV per atom and volumes by 1.5% on average. Its competing phases and elements may have used any of our builds. Put on one zero, their energies agreed within 0.13 meV per atom in nine of ten, but about one magnetic run in fifty ended in another state."}, "notes": ["A learned potential took the relaxation's first steps, and DFT finished it. No distortion of lower symmetry was looked for, except any that an order of spins or orbitals brings, so the crystal may be unstable against one.", "The hull is built from a list of measured and predicted phases of these elements, in the same method. Most of those were relaxed by a learned potential and then loosely by DFT, which in a few left the potential's cell as it was.", "In our tests the cohesive energies of 22 transition metals missed by 0.4 eV per atom on average, and a compound carries its elements' errors in proportion.", "The states at the Fermi level are averaged over about 0.1 eV.", "Our list of phases has no other structure of this formula, so none was compared."], "values": {"formation_energy_eV_per_atom": -0.881, "energy_above_hull_meV_per_atom": 76, "cohesive_energy_eV_per_atom": 5.99, "band_gap_eV": 0.0, "states_at_fermi_level_per_eV_per_atom": 0.25, "unenhanced_sommerfeld_coefficient_mJ_per_K2_per_mol_of_atoms": 0.59, "density_g_per_cm3": 7.96, "volume_Å3_per_atom": 15.48, "magnetic_order": "none", "dimensions_of_bonding": 3, "is_polar": true, "nearest_neighbours_Å": {"Ti–Ru": 2.63, "Ti–Rh": 2.7, "Sc–Rh": 2.77}, "neighbours": {"Sc": "4 Rh at 2.77 Å, 4 Ru at 2.78 Å, 2 Ti at 3.10 and 3.22 Å and 4 Sc at 3.13 Å", "Ti": "4 Ru at 2.63 Å, 4 Rh at 2.70 Å, 2 Sc at 3.10 and 3.22 Å and 4 Ti at 3.13 Å", "Ru": "4 Ti at 2.63 Å, 4 Sc at 2.78 Å, 1 Rh at 2.97 Å and 4 Ru at 3.13 Å", "Rh": "4 Ti at 2.70 Å, 4 Sc at 2.77 Å, 1 Ru at 2.97 Å and 4 Rh at 3.13 Å"}, "lowest_mixture_of_other_formulas": [{"formula": "ScRh", "space_group": "Pm-3m", "share_of_atoms": 0.5, "formation_energy_eV_per_atom": -1.075, "structure_is_from": "the Materials Project"}, {"formula": "TiRu", "space_group": "Pm-3m", "share_of_atoms": 0.5, "formation_energy_eV_per_atom": -0.839, "structure_is_from": "the Materials Project"}], "energy_above_that_mixture_meV_per_atom": 76}, "structure": {"cell": {"a": 3.13, "c": 6.319}, "sites": [["Sc", "1a", 0, 0, 0], ["Ti", "1a", 0, 0, 0.4909], ["Ru", "1b", 0.5, 0.5, 0.2658], ["Rh", "1b", 0.5, 0.5, 0.7353]], "relaxed_in": "r²SCAN", "before_relaxation": {"source": "a calculated one from the Alexandria database", "space_group": "P4mm", "cell": {"a": 3.152, "c": 6.329}, "sites": [["Sc", "1a", 0, 0, 0], ["Ti", "1a", 0, 0, 0.4924], ["Ru", "1b", 0.5, 0.5, 0.2653], ["Rh", "1b", 0.5, 0.5, 0.7353]]}}, "notes_on_the_results": {"notes": ["The formation energy is relative to hcp Sc (ferromagnetic in r²SCAN, unlike the real metal; the moments lower that metal by about 40 meV per Sc atom), ω-Ti (lower in r²SCAN than its usual form), hcp Ru and fcc Rh.", "No lower state came from starting with parallel spins.", "It has no gap, as the valence and conduction bands overlap, by at least 0.56 eV."]}, "run_times": {"relaxation_and_ground_state": ["The learned potential PET-MAD, first guess at the structure, which DFT may not use (4 atoms): 11 s on 4 vCPUs (AMD EPYC).", "r²SCAN single point, 4 runs (4 atoms): from 5 s (512 k-points, light settings) to 8 s (512 k-points, spin-polarised, light settings) on 4 vCPUs (AMD EPYC), summing to 26 s.", "r²SCAN relaxation (4 atoms, 576 k-points, 5 steps): 12 s on 4 vCPUs (Intel Xeon).", "r²SCAN relaxation (4 atoms, 3,388 k-points, 6 steps): 27 s on 16 vCPUs (Intel Xeon).", "r²SCAN single point with band energies, 3 runs (4 atoms, 810 k-points): from 6 s (bands at 20 k-points) to 11 s (bands at 306 k-points) on 4 vCPUs, summing to 26 s.", "r²SCAN single point with band energies (4 atoms, 810 k-points, bands at 955 k-points): 12 s on 16 vCPUs (AMD EPYC).", "Together these used 15 vCPU-minutes."]}}